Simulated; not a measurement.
{"conductor": "Cu (fcc)", "boundary": "Σ17 (334)[1-10] symmetric tilt boundary", "disorientation_deg": 61.9, "series": ["The resistance of grain boundaries in Cu (fcc): symmetric tilt about [1-10]", "The resistance of the Σ17 (334)[1-10] symmetric tilt boundary in cubic conductors"], "method": "Landauer transmission at zero bias between two semi-infinite perfect crystals, from plane-wave PAW DFT in our DFT code, in r²SCAN, PBEsol and LAK (the meta-GGA of Lebeda, Aschebrock and Kümmel), all on one structure. The junction's potential comes from a slab of 179 atoms, with about 15 Å or more of each crystal, k-points that span 38 Å or more, a Gaussian smearing of 0.1 eV and no search for lower electronic states. The program then solved that slab again with Fermi–Dirac occupations at 300 K, on k-points that it chose for an error of 1% in the resistance (250 inequivalent ones in r²SCAN, where the table of runs counts the first run's). Each crystal's potential comes from a bulk run of its own. The plane waves fade out smoothly around 450 eV in r²SCAN, 360 eV in PBEsol and 570 eV in LAK. The conductance per area, G, is averaged over the electrons' energies at 300 K, with the atoms at rest, and is summed over 770 inequivalent k-points in r²SCAN, which the program refined. With G₁ and G₂ the perfect crystals' ballistic conductances, the specific resistance is 1/G − (1/G₁ + 1/G₂)/2, a formula that takes the arriving electrons' directions to be randomised. 1 fΩ m² is 10⁻¹⁵ Ω m².", "structure_found_by": "The clean boundary is flat, ordered and at 0 K. 4,981 trials on interatomic potentials, ranked by the learned potential PET-MAD, proposed its forms. r²SCAN relaxed the best in a periodic bicrystal, whose boundaries are about 13 Å apart, and this is the lowest that ended soundly, or the simplest that ties with it. It was then set between two perfect crystals at r²SCAN's lattice, which were held at the offset of that bicrystal's grains, and r²SCAN relaxed the 25 Å between them again, in a slab with about 7 Å or more of each.", "tests": "On 15 ordered grain boundaries in 11 conductors, 25 Å of each crystal in the slab changed the resistance by at most 0.5%. Relaxing a region about 10 Å thicker around each of those boundaries changed its resistance by at most 2%. As a second code, SIESTA with TBtrans repeated 200 of our smaller ordered boundaries in PBEsol, on the same structures and by the same formula. Of those, 95 had a guest, and 183 were drawn at random. It gave no result on 2 more. Our DFT code's whole resistance differed from SIESTA's by a median 1.3%, and by at most 20%.", "lab_check": "This method missed its lab check. As a share of what measured polycrystals show for each boundary crossed, which is itself uncertain by up to twofold, the median resistance of clean coincidence boundaries was about 90% in Al, 20% in Cu and 20% in Ni. Against less certain measurements it was about 50% in Au and 80% in Mo. Aluminium's coherent twin resisted 9 times as much as in its one measurement, in each of two programs. Earlier studies by this method missed too, as real boundaries in bulk metals resisted more than the calculated ones.", "doubts": ["Some of these results are doubtful; see the notes after them."], "results": {"r²SCAN": {"specific_resistance_fOhm_m2": 0.111, "conductance_per_fOhm_m2": 0.992, "perfect_crystal's_ballistic_conductance_per_fOhm_m2": 1.11, "percent_of_channels_reflected": 11.0, "program's_estimate_of_the_k_sum's_error_in_the_conductance_percent": 0.2}, "PBEsol": {"specific_resistance_fOhm_m2": 0.112, "conductance_per_fOhm_m2": 0.9908, "perfect_crystal's_ballistic_conductance_per_fOhm_m2": 1.11, "percent_of_channels_reflected": 11.1, "program's_estimate_of_the_k_sum's_error_in_the_conductance_percent": 0.3}, "LAK": {"specific_resistance_fOhm_m2": 0.114, "conductance_per_fOhm_m2": 0.9883, "perfect_crystal's_ballistic_conductance_per_fOhm_m2": 1.11, "percent_of_channels_reflected": 11.3, "program's_estimate_of_the_k_sum's_error_in_the_conductance_percent": 0.2}}, "range_across_methods_as_percent_of_their_mean": 2.8, "resistivity_that_one_such_boundary_across_a_line_every_10_nm_would_add_uOhm_cm": {"r²SCAN": 1.11, "PBEsol": 1.12, "LAK": 1.14}, "its_electrons": {"method": "r²SCAN", "percent_reflected_at_0.15_eV_below_the_Fermi_level_at_it_and_0.15_eV_above": [11, 11, 12], "least_and_most_Bader_charge_e": {"between_the_crystals": {"Cu": [-0.04, 0.05]}, "in_the_lower_crystal": {"Cu": 0.0}}}, "structure": {"repeat_in_the_plane_A": [[2.5284, 0.0, 0.0], [0.0, 14.7428, 0.0]], "lower_crystal": {"fills_the_heights_below_A": 0.137, "vectors_A": [[-2.5284, 0.0, 0.0], [0.0, -14.7428, 0.0], [1.2642, -2.1681, 0.3066]], "atoms_A": [["Cu", 0.632, 7.008, 6.423]]}, "atoms_between_A": [["Cu", 0.632, 6.148, 0.274], ["Cu", 1.896, 3.975, 0.57], ["Cu", 0.632, 1.795, 0.884], ["Cu", 1.896, 14.361, 1.211], ["Cu", 0.632, 12.195, 1.541], ["Cu", 1.896, 10.043, 1.854], ["Cu", 0.632, 7.888, 2.136], ["Cu", 1.896, 5.721, 2.394], ["Cu", 0.632, 3.538, 2.686], ["Cu", 1.896, 1.352, 3.013], ["Cu", 0.632, 13.915, 3.37], ["Cu", 1.896, 11.757, 3.726], ["Cu", 0.632, 9.612, 4.033], ["Cu", 1.896, 7.459, 4.274], ["Cu", 0.632, 5.29, 4.499], ["Cu", 1.896, 3.1, 4.795], ["Cu", 0.632, 0.908, 5.145], ["Cu", 1.896, 13.473, 5.55], ["Cu", 0.632, 11.328, 5.93], ["Cu", 1.896, 9.188, 6.21], ["Cu", 0.632, 7.035, 6.401], ["Cu", 1.896, 4.865, 6.586], ["Cu", 0.632, 2.664, 6.9], ["Cu", 1.896, 0.472, 7.284], ["Cu", 0.632, 13.047, 7.77], ["Cu", 1.896, 10.905, 8.148], ["Cu", 0.632, 8.756, 8.375], ["Cu", 1.896, 6.603, 8.508], ["Cu", 0.632, 4.433, 8.648], ["Cu", 1.896, 2.234, 9.006], ["Cu", 0.632, 0.12, 9.447], ["Cu", 1.896, 12.611, 10.033], ["Cu", 0.632, 10.413, 10.36], ["Cu", 1.896, 8.256, 10.526], ["Cu", 0.632, 6.105, 10.598], ["Cu", 1.896, 3.945, 10.674], ["Cu", 1.896, 1.445, 11.364], ["Cu", 0.632, 14.061, 11.678], ["Cu", 0.632, 11.763, 12.428], ["Cu", 0.632, 3.23, 12.588], ["Cu", 1.896, 9.697, 12.63], ["Cu", 0.632, 7.581, 12.653], ["Cu", 1.896, 5.434, 12.656], ["Cu", 0.632, 0.842, 13.65], ["Cu", 1.896, 13.458, 13.703], ["Cu", 1.896, 2.733, 14.551], ["Cu", 0.632, 9.121, 14.792], ["Cu", 1.896, 6.963, 14.746], ["Cu", 0.632, 4.829, 14.684], ["Cu", 1.896, 11.289, 14.964], ["Cu", 0.632, 13.411, 15.753], ["Cu", 1.896, 0.805, 16.004], ["Cu", 0.632, 3.025, 16.572], ["Cu", 1.896, 9.514, 16.982], ["Cu", 0.632, 7.367, 16.867], ["Cu", 1.896, 5.209, 16.759], ["Cu", 0.632, 11.62, 17.368], ["Cu", 1.896, 13.804, 17.858], ["Cu", 0.632, 1.219, 18.206], ["Cu", 1.896, 3.433, 18.621], ["Cu", 0.632, 5.615, 18.841], ["Cu", 1.896, 7.772, 18.999], ["Cu", 0.632, 9.907, 19.218], ["Cu", 1.896, 12.049, 19.596], ["Cu", 0.632, 14.221, 20.001], ["Cu", 1.896, 1.656, 20.35], ["Cu", 0.632, 3.854, 20.701], ["Cu", 1.896, 6.032, 20.942], ["Cu", 0.632, 8.188, 21.156], ["Cu", 1.896, 10.33, 21.433], ["Cu", 0.632, 12.483, 21.786], ["Cu", 1.896, 14.655, 22.145], ["Cu", 0.632, 2.093, 22.477], ["Cu", 1.896, 4.281, 22.797], ["Cu", 0.632, 6.454, 23.058], ["Cu", 1.896, 8.611, 23.325], ["Cu", 0.632, 10.761, 23.625], ["Cu", 1.896, 12.922, 23.955], ["Cu", 0.632, 0.352, 24.284], ["Cu", 1.896, 2.529, 24.602], ["Cu", 0.632, 4.705, 24.91]], "upper_crystal": {"fills_the_heights_above_A": 25.038, "vectors_A": [[2.5284, 0.0, 0.0], [0.0, 14.7428, 0.0], [-1.2642, 2.1681, 0.3066]], "atoms_A": [["Cu", 1.896, 7.735, 19.059]]}}, "notes_on_the_results": {"doubts": ["Few or none of the search's random starts led straight to this form, so a lower one may well exist.", "The bicrystal in which it was searched was distorted even in its grains' middles, so thicker grains may have another form."]}, "run_times": ["r²SCAN relaxation between two leads, in our DFT code (127 atoms): 18 s on one H200.", "r²SCAN transmission in our DFT code (179 atoms): 1,322 s on one H200.", "PBEsol transmission in our DFT code (179 atoms): 405 s on one H200.", "LAK transmission in our DFT code (179 atoms): 2,459 s on one H200."]}